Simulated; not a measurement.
{"material": "amorphous SiO₂/largely crystalline HfO₂ with an oxide layer of 75% V and 25% Nb", "family": "dipole layers between amorphous silica and largely crystalline hafnia", "design": {"dopant": "V", "codopant": "Nb", "share": 25}, "added_cations_1e14_per_cm2": {"Nb": 1.81, "V": 5.44}, "method": "Learned potentials made this structure. NEP89 quenched the two films, and PET-MAD relaxed them, and then, with every mass set to 25 u, melted the middle of the stack at 5000 K, held it at 3200 K for 4.5 ps, cooled it to 1400 K in 9 ps and then to 100 K, and relaxed it. r²SCAN at 500 eV (PAW, Γ point, dipole correction) then relaxed it for up to 12 steps, towards 0.12 eV/Å. Atoms tagged 0 stayed where the potentials put them, and those tagged 2 moved as one body. The undoped stacks' and crystalline oxides' values were calculated beforehand in the DFT code, with the same PAW files. A threshold shift is the vacuum step of a blank, which is the same stack with a layer of HfO₂, less this stack's.", "check_against_measurements": "This method missed its check: for six elements, differences between mean shifts were 0.32 V off, where 0.25 was allowed and predicting no change gives 0.44. That supports a large change's direction, and not its size. The other quantities are unchecked. No measured shift was compared for Nb. No measured shift was compared for V.", "limits": "There is no silicon channel, gate metal or fixed charge, and the layer was put at the interface by hand. The potentials have no explicit long-range electrostatics. PET-MAD's energies favour large dipoles more than r²SCAN's do, so it probably exaggerates differences between layers. The slab's free faces can set its gap. The melt's height is fixed by an assumed volume for each oxide, which the added thickness mostly repeats.", "note": "This is one small glass. Its step scatters from glass to glass by 0.6 to 1.2 V, depending on the layer, so only the mean of many is a prediction. A state's shares are as the DFT code divides it among the atoms, and another division would give other shares.", "zero_of_the_shifts": "The blank only adds HfO₂ to HfO₂, which should shift nothing, yet its vacuum step lies 0.26 ± 0.05 V from that of the stack with no layer, for an unknown cause. So the zero of these shifts is unsure by about that much, and those from the blank were mostly more negative than the measured ones.", "threshold_shift_of_all_cells_V": {"mean": -0.271, "standard_error": 0.072, "cells": 125, "mean_from_the_stack_with_no_layer": -0.012}, "r2SCAN": {"vacuum_step_hafnia_less_silica_eV": -1.269, "slab_gap_eV": 2.215, "highest_filled_state_shares": {"O": 0.94, "Si": 0.0, "Hf": 0.06, "V": 0.0, "Nb": 0.0}, "lowest_empty_state_shares": {"O": 0.24, "Si": 0.01, "Hf": 0.01, "V": 0.74, "Nb": 0.0}, "threshold_shift_V": -0.097, "largest_force_left_eV_per_angstrom": 0.099, "dopants": {"Nb": {"effective_coordination_number": 4.46, "oxygen_bond_angstrom": 1.908, "share_of_its_oxygens_on_Si": 0.22, "share_of_its_oxygens_on_Hf": 0.78}, "V": {"effective_coordination_number": 3.87, "oxygen_bond_angstrom": 1.715, "share_of_its_oxygens_on_Si": 0.27, "share_of_its_oxygens_on_Hf": 0.55}}, "Si_O_Si_bridges": 43, "oxygens_on_one_Si": 10, "O_O_bonds": 0}, "structure_from_the_learned_potentials": {"cell_angstrom": [10.5, 10.5, 30.0], "elements": "O O O O O Si Si O Si Si Si Si O O O O O O Si O O O Si O Si Si O Si Si O O O O O O Si O O O O Si O O O O Si Si Si O O O Si Si Si O O O O O O O Si O O O Si O O Si Si O O Hf O O O Hf Hf O O O O Hf O O Hf O O Hf O Hf O O O Hf O O O O O Hf Hf O O O O O O O Hf O O O O O O O Hf Hf Hf Hf O O O O O Hf O O Hf Hf O O Hf Hf O O Hf Hf O Hf Hf O O O O O O O O O O V O O O O O Nb V O V O V O O Nb O O O V V", "tags": "0001110111010010110000111011001110100011000101001010110000100111100011111221121121211121112222111222211222222112111211222111222222121121121112211111111111111111111111111111", "positions_angstrom": [[0.65, 7.372, 8.563], [7.923, 1.244, 8.792], [8.606, 9.774, 5.778], [9.132, 6.154, 15.257], [3.083, 10.419, 10.665], [7.886, 6.887, 9.884], [7.054, 9.508, 6.221], [6.542, 6.967, 10.753], [7.901, 2.829, 9.081], [5.108, 7.463, 11.286], [3.577, 5.791, 7.154], [10.259, 1.828, 15.431], [9.646, 9.429, 8.086], [1.666, 3.479, 5.226], [8.872, 8.142, 10.067], [0.365, 2.667, 7.325], [9.952, 4.345, 12.192], [0.94, 5.679, 13.609], [6.63, 6.561, 6.956], [2.725, 1.775, 6.848], [2.504, 6.864, 6.554], [7.392, 6.573, 8.401], [1.106, 1.685, 12.786], [0.8, 1.222, 11.267], [5.883, 3.882, 10.93], [6.426, 0.661, 8.529], [5.54, 0.555, 9.887], [8.713, 4.393, 11.199], [10.016, 9.482, 6.518], [9.395, 3.806, 5.454], [8.917, 3.07, 10.291], [8.874, 5.682, 10.271], [10.353, 1.615, 13.831], [0.58, 0.2, 6.335], [0.828, 7.492, 15.487], [1.262, 1.297, 7.338], [8.175, 3.65, 7.767], [7.003, 2.709, 5.527], [6.434, 3.409, 9.495], [3.8, 7.084, 10.401], [0.353, 3.848, 6.178], [1.536, 0.612, 8.766], [5.041, 6.431, 7.245], [5.559, 2.552, 11.75], [3.737, 4.37, 6.408], [0.246, 6.075, 15.019], [5.783, 1.675, 5.837], [3.136, 2.977, 5.843], [7.178, 4.478, 11.766], [4.432, 2.27, 5.11], [9.047, 2.889, 15.707], [7.929, 3.869, 6.18], [3.223, 5.575, 10.187], [1.538, 0.143, 10.297], [6.676, 9.743, 7.794], [6.801, 7.912, 6.052], [5.627, 1.62, 7.471], [6.175, 0.134, 5.395], [5.211, 9.039, 11.399], [0.434, 5.36, 6.795], [0.163, 8.031, 6.101], [10.238, 8.527, 9.287], [0.688, 9.269, 10.356], [4.505, 4.674, 10.671], [4.883, 6.795, 12.747], [0.928, 6.899, 7.008], [2.892, 5.455, 8.585], [7.207, 5.324, 6.07], [4.626, 0.005, 11.124], [1.041, 4.644, 12.376], [1.912, 5.232, 11.118], [0.963, 5.075, 16.177], [2.157, 6.787, 16.836], [1.691, 0.042, 22.878], [10.435, 8.147, 24.888], [3.477, 6.136, 21.182], [8.653, 5.671, 20.774], [3.438, 1.458, 23.361], [10.304, 1.34, 21.233], [0.049, 9.096, 21.209], [6.939, 0.089, 24.832], [1.633, 8.529, 17.724], [10.436, 6.707, 23.364], [9.92, 6.885, 17.843], [7.153, 1.346, 21.295], [8.52, 9.398, 20.948], [5.186, 7.822, 23.074], [0.222, 6.436, 21.148], [1.373, 0.058, 20.824], [7.4, 10.081, 19.378], [5.187, 9.295, 24.462], [8.698, 5.293, 22.878], [3.437, 0.089, 24.834], [8.684, 7.819, 23.076], [1.326, 10.468, 17.41], [2.252, 8.859, 20.049], [3.54, 2.424, 17.516], [6.933, 8.148, 24.89], [5.187, 2.573, 23.07], [6.939, 5.338, 24.833], [5.187, 4.044, 24.461], [0.378, 7.863, 19.494], [3.552, 10.194, 18.014], [10.44, 5.338, 24.838], [3.437, 5.34, 24.836], [3.438, 8.149, 24.888], [8.698, 0.042, 22.878], [1.69, 5.292, 22.878], [10.439, 0.087, 24.836], [5.439, 5.69, 17.088], [1.751, 1.102, 19.066], [8.688, 2.57, 23.076], [3.591, 3.615, 20.641], [8.811, 7.604, 20.028], [7.322, 4.077, 20.475], [1.687, 7.82, 23.077], [5.139, 5.172, 18.901], [5.32, 5.059, 20.797], [3.436, 6.709, 23.363], [6.935, 6.709, 23.364], [1.688, 9.294, 24.463], [3.377, 0.873, 21.108], [3.451, 5.002, 16.748], [4.342, 3.633, 13.755], [5.192, 0.046, 22.877], [10.439, 2.898, 24.885], [8.688, 9.293, 24.463], [6.936, 2.899, 24.887], [1.69, 2.57, 23.074], [1.69, 4.044, 24.463], [8.717, 2.534, 20.439], [3.44, 2.898, 24.887], [4.531, 9.147, 14.359], [1.799, 5.126, 20.587], [6.936, 1.46, 23.362], [4.047, 7.418, 17.591], [6.805, 9.095, 21.692], [8.691, 4.044, 24.462], [8.455, 0.087, 17.782], [4.875, 8.836, 19.811], [5.668, 10.46, 20.775], [10.439, 1.457, 23.361], [5.188, 5.294, 22.876], [1.745, 3.75, 18.862], [9.988, 4.12, 20.488], [7.331, 6.324, 17.546], [5.859, 6.842, 15.36], [8.839, 1.863, 18.647], [2.18, 0.608, 13.307], [7.103, 1.178, 16.579], [4.321, 1.374, 14.983], [5.228, 1.551, 19.431], [8.644, 7.084, 16.778], [1.182, 2.286, 16.098], [1.676, 3.205, 12.784], [10.059, 0.463, 16.31], [8.303, 8.739, 16.699], [3.233, 6.86, 14.994], [3.524, 2.118, 19.477], [7.292, 2.655, 15.818], [1.71, 6.311, 18.967], [4.642, 7.417, 14.366], [10.211, 9.824, 18.699], [5.142, 2.309, 13.443], [2.401, 10.188, 15.671], [6.767, 2.424, 14.183], [2.191, 3.636, 17.102], [6.377, 3.922, 16.455], [6.787, 6.391, 21.289], [4.605, 0.627, 12.641], [3.448, 0.078, 14.42], [3.584, 8.725, 18.759]]}, "structure_after_r2SCAN": {"cell_angstrom": [10.5, 10.5, 30.0], "elements": "O O O O O Si Si O Si Si Si Si O O O O O O Si O O O Si O Si Si O Si Si O O O O O O Si O O O O Si O O O O Si Si Si O O O Si Si Si O O O O O O O Si O O O Si O O Si Si O O Hf O O O Hf Hf O O O O Hf O O Hf O O Hf O Hf O O O Hf O O O O O Hf Hf O O O O O O O Hf O O O O O O O Hf Hf Hf Hf O O O O O Hf O O Hf Hf O O Hf Hf O O Hf Hf O Hf Hf O O O O O O O O O O V O O O O O Nb V O V O V O O Nb O O O V V", "tags": "0001110111010010110000111011001110100011000101001010110000100111100011111221121121211121112222111222211222222112111211222111222222121121121112211111111111111111111111111111", "positions_angstrom": [[0.65, 7.372, 8.563], [7.923, 1.244, 8.792], [8.606, 9.774, 5.778], [9.599, 6.092, 15.374], [3.144, 10.439, 10.676], [7.947, 6.874, 9.865], [7.054, 9.508, 6.221], [6.628, 6.945, 10.762], [7.958, 2.822, 9.091], [5.199, 7.403, 11.323], [3.577, 5.791, 7.154], [10.565, 1.763, 15.631], [9.646, 9.429, 8.086], [1.666, 3.479, 5.226], [8.904, 8.146, 10.07], [0.365, 2.667, 7.325], [10.087, 4.381, 12.18], [1.227, 5.558, 13.654], [6.63, 6.561, 6.956], [2.725, 1.775, 6.848], [2.504, 6.864, 6.554], [7.392, 6.573, 8.401], [1.283, 1.598, 12.882], [0.881, 1.122, 11.386], [5.997, 3.863, 10.998], [6.426, 0.661, 8.529], [5.585, 0.54, 9.912], [8.848, 4.408, 11.176], [10.016, 9.482, 6.518], [9.395, 3.806, 5.454], [9.023, 3.082, 10.261], [8.966, 5.682, 10.218], [10.615, 1.577, 14.021], [0.58, 0.2, 6.335], [1.314, 7.402, 15.575], [1.262, 1.297, 7.338], [8.175, 3.65, 7.767], [7.003, 2.709, 5.527], [6.499, 3.36, 9.56], [3.894, 6.995, 10.45], [0.353, 3.848, 6.178], [1.536, 0.612, 8.766], [5.041, 6.431, 7.245], [5.782, 2.578, 11.923], [3.737, 4.37, 6.408], [0.706, 5.993, 15.114], [5.783, 1.675, 5.837], [3.136, 2.977, 5.843], [7.318, 4.504, 11.758], [4.432, 2.27, 5.11], [9.317, 2.792, 15.902], [7.929, 3.869, 6.18], [3.309, 5.503, 10.182], [1.593, 0.129, 10.306], [6.676, 9.743, 7.794], [6.801, 7.912, 6.052], [5.627, 1.62, 7.471], [6.175, 0.134, 5.395], [5.224, 8.98, 11.414], [0.434, 5.36, 6.795], [0.163, 8.031, 6.101], [10.261, 8.536, 9.284], [0.744, 9.255, 10.336], [4.576, 4.58, 10.685], [5.098, 6.682, 12.78], [0.928, 6.899, 7.008], [2.892, 5.455, 8.585], [7.207, 5.324, 6.07], [4.69, -0.032, 11.152], [1.187, 4.569, 12.386], [2.008, 5.156, 11.103], [1.434, 4.989, 16.26], [2.59, 6.705, 16.975], [2.211, -0.168, 23.071], [10.956, 7.937, 25.081], [3.978, 5.933, 21.398], [9.168, 5.475, 20.958], [3.958, 1.248, 23.554], [10.802, 1.156, 21.425], [0.572, 8.94, 21.348], [7.46, -0.122, 25.025], [2.108, 8.455, 17.861], [10.956, 6.497, 23.557], [10.445, 6.783, 17.957], [7.634, 1.153, 21.483], [9.025, 9.177, 21.144], [5.707, 7.611, 23.267], [0.749, 6.251, 21.305], [1.898, -0.081, 21.022], [7.903, 9.873, 19.594], [5.708, 9.084, 24.656], [9.219, 5.083, 23.071], [3.958, -0.121, 25.027], [9.205, 7.609, 23.269], [1.67, 10.395, 17.594], [2.755, 8.76, 20.163], [3.934, 2.322, 17.644], [7.454, 7.937, 25.084], [5.707, 2.363, 23.264], [7.459, 5.128, 25.026], [5.708, 3.834, 24.654], [0.873, 7.725, 19.64], [3.976, 10.17, 18.133], [10.961, 5.128, 25.031], [3.958, 5.129, 25.029], [3.959, 7.939, 25.081], [9.219, -0.169, 23.071], [2.21, 5.081, 23.072], [10.96, -0.123, 25.029], [5.863, 5.676, 17.256], [2.2, 0.973, 19.26], [9.208, 2.36, 23.269], [4.23, 3.452, 20.542], [9.326, 7.404, 20.197], [7.784, 3.888, 20.617], [2.207, 7.61, 23.27], [5.759, 5.532, 19.156], [5.877, 4.892, 20.95], [3.956, 6.499, 23.556], [7.455, 6.498, 23.557], [2.208, 9.084, 24.656], [3.907, 0.729, 21.282], [3.887, 4.928, 17.096], [4.467, 3.437, 13.982], [5.713, -0.164, 23.07], [10.96, 2.687, 25.078], [9.208, 9.083, 24.656], [7.456, 2.688, 25.08], [2.211, 2.36, 23.267], [2.21, 3.833, 24.656], [9.199, 2.332, 20.632], [3.96, 2.688, 25.08], [4.631, 8.944, 14.378], [2.333, 5.012, 20.733], [7.457, 1.25, 23.555], [4.486, 7.428, 17.582], [7.304, 8.881, 21.879], [9.211, 3.833, 24.655], [8.839, -0.054, 17.954], [5.349, 8.736, 19.859], [6.178, 10.243, 20.975], [10.959, 1.247, 23.554], [5.709, 5.084, 23.07], [2.072, 3.682, 19.013], [10.436, 3.914, 20.696], [7.836, 6.179, 17.583], [6.204, 6.749, 15.438], [9.315, 1.68, 18.837], [2.389, 0.554, 13.405], [7.442, 1.068, 16.818], [4.637, 1.132, 15.077], [5.766, 1.23, 19.493], [9.142, 6.982, 16.896], [1.478, 2.227, 16.313], [1.814, 3.123, 12.761], [10.391, 0.377, 16.477], [8.749, 8.626, 16.838], [3.612, 6.523, 15.088], [4.094, 1.854, 19.533], [7.564, 2.539, 16.026], [2.254, 6.235, 19.129], [4.935, 7.229, 14.436], [10.635, 9.664, 18.816], [5.36, 2.194, 13.581], [2.635, 10.109, 15.791], [6.962, 2.323, 14.415], [2.567, 3.563, 17.291], [6.678, 3.796, 16.732], [7.341, 6.197, 21.512], [4.779, 0.584, 12.663], [3.642, -0.062, 14.499], [4.036, 8.672, 18.829]]}, "run_times": ["melt and quench of 2 cells with the learned potential PET-MAD, 64 runs (172 atoms): 3,737 to 7,446 s each on 4 vCPUs (AMD EPYC, Intel Xeon).", "r²SCAN relaxation, 128 runs (172 atoms): 113 to 1,363 s each on 16 vCPUs (AMD EPYC, Intel Xeon).", "HSE06 single point, 4 runs (172 atoms): 660 to 1,230 s each on 16 vCPUs (AMD EPYC, Intel Xeon)."]}